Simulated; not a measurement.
{"material": "amorphous SiO₂/largely crystalline HfO₂ with an oxide layer of 50% Be and 50% Zr", "family": "dipole layers between amorphous silica and largely crystalline hafnia", "design": {"dopant": "Zr", "codopant": "Be", "share": 50}, "added_cations_1e14_per_cm2": {"Be": 3.63, "Zr": 3.63}, "method": "Learned potentials made this structure. NEP89 quenched the two films, and PET-MAD relaxed them, and then, with every mass set to 25 u, melted the middle of the stack at 5000 K, held it at 3200 K for 4.5 ps, cooled it to 1400 K in 9 ps and then to 100 K, and relaxed it. r²SCAN at 500 eV (PAW, Γ point, dipole correction) then relaxed it for up to 12 steps, towards 0.12 eV/Å. Atoms tagged 0 stayed where the potentials put them, and those tagged 2 moved as one body. The undoped stacks' and crystalline oxides' values were calculated beforehand in the DFT code, with the same PAW files. A threshold shift is the vacuum step of a blank, which is the same stack with a layer of HfO₂, less this stack's.", "check_against_measurements": "This method missed its check: for six elements, differences between mean shifts were 0.32 V off, where 0.25 was allowed and predicting no change gives 0.44. That supports a large change's direction, and not its size. The other quantities are unchecked. No measured shift was compared for Be. No measured shift was compared for Zr.", "limits": "There is no silicon channel, gate metal or fixed charge, and the layer was put at the interface by hand. The potentials have no explicit long-range electrostatics. PET-MAD's energies favour large dipoles more than r²SCAN's do, so it probably exaggerates differences between layers. The slab's free faces can set its gap. The melt's height is fixed by an assumed volume for each oxide, which the added thickness mostly repeats.", "note": "This is one small glass. Its step scatters from glass to glass by 0.6 to 1.2 V, depending on the layer, so only the mean of many is a prediction. A state's shares are as the DFT code divides it among the atoms, and another division would give other shares.", "zero_of_the_shifts": "The blank only adds HfO₂ to HfO₂, which should shift nothing, yet its vacuum step lies 0.26 ± 0.05 V from that of the stack with no layer, for an unknown cause. So the zero of these shifts is unsure by about that much, and those from the blank were mostly more negative than the measured ones.", "threshold_shift_of_all_cells_V": {"mean": 0.034, "standard_error": 0.067, "cells": 128, "mean_from_the_stack_with_no_layer": 0.299}, "r2SCAN": {"vacuum_step_hafnia_less_silica_eV": 0.378, "slab_gap_eV": 3.748, "highest_filled_state_shares": {"Si": 0.0, "O": 0.95, "Hf": 0.03, "Be": 0.0, "Zr": 0.01}, "lowest_empty_state_shares": {"Si": 0.3, "O": 0.67, "Hf": 0.0, "Be": 0.03, "Zr": 0.0}, "threshold_shift_V": -2.52, "largest_force_left_eV_per_angstrom": 0.067, "dopants": {"Be": {"effective_coordination_number": 3.08, "oxygen_bond_angstrom": 1.566, "share_of_its_oxygens_on_Si": 0.55, "share_of_its_oxygens_on_Hf": 0.45}, "Zr": {"effective_coordination_number": 5.13, "oxygen_bond_angstrom": 2.063, "share_of_its_oxygens_on_Si": 0.3, "share_of_its_oxygens_on_Hf": 0.7}}, "Si_O_Si_bridges": 40, "oxygens_on_one_Si": 15, "O_O_bonds": 0}, "structure_from_the_learned_potentials": {"cell_angstrom": [10.5, 10.5, 29.0], "elements": "Si Si O O O Si O Si Si O O Si O O Si O O O O O O Si O O Si Si Si Si O O O Si O O O O Si O Si O O O O O Si O O O Si O O Si O Si O O Si O O O Si O Si O O O O O Si O Si O Hf O Hf O O O O O O O O O Hf Hf Hf Hf O O O O O O O Hf Hf Hf O O O O O Hf Hf O O O O Hf O Hf O O O Hf O Hf Hf O Hf O O Hf O O O O Hf Hf Hf O Hf O O O O O Hf O Hf O O O O O O Be O O O O Zr Be O Zr O Zr O O Be Be Zr O", "tags": "11010011101110000100101101000010011000100000001101111100010111110011101111111111112121212122211211222122222122221212212212121221212111212111122211111111111111111111", "positions_angstrom": [[7.574, 6.989, 12.026], [5.79, 7.576, 9.851], [6.332, 1.3, 5.492], [4.532, 6.671, 10.358], [5.314, 8.679, 8.699], [4.929, 1.329, 6.345], [0.238, 5.348, 10.407], [7.156, 4.152, 10.612], [0.535, 2.12, 13.046], [9.841, 3.925, 7.219], [5.536, 3.816, 10.416], [9.145, 0.112, 15.767], [1.084, 3.067, 11.817], [1.359, 10.039, 5.738], [8.41, 9.022, 7.686], [3.289, 8.158, 5.919], [5.456, 6.79, 6.715], [8.559, 3.869, 14.038], [3.045, 9.826, 7.931], [9.927, 9.384, 7.257], [6.516, 8.01, 11.224], [8.284, 3.799, 7.68], [3.32, 2.252, 10.169], [10.196, 3.575, 17.249], [10.483, 0.13, 6.384], [10.207, 9.809, 13.289], [7.74, 1.018, 6.266], [6.879, 6.454, 7.41], [4.402, 2.863, 6.426], [0.426, 1.409, 7.254], [7.476, 7.446, 17.912], [3.821, 6.833, 6.698], [3.861, 0.31, 5.655], [2.701, 4.742, 10.42], [7.194, 5.496, 11.511], [8.003, 7.577, 7.081], [0.567, 2.962, 7.645], [3.082, 6.84, 8.176], [0.994, 3.962, 10.48], [7.867, 2.301, 7.253], [8.279, 9.181, 9.278], [9.19, 0.723, 5.512], [6.716, 6.516, 9.029], [3.444, 5.372, 6.071], [4.472, 10.071, 8.705], [1.948, 3.514, 7.071], [3.416, 0.883, 12.497], [4.476, 10.47, 10.245], [2.856, 9.693, 6.301], [7.724, 7.291, 13.572], [7.766, 3.014, 11.514], [3.092, 6.386, 9.749], [8.963, 7.327, 11.203], [8.105, 2.693, 13.051], [8.104, 3.951, 9.272], [0.556, 2.949, 9.263], [3.469, 4.04, 7.021], [0.465, 8.612, 14.025], [7.447, 10.14, 7.048], [8.348, 9.397, 16.579], [4.022, 3.673, 9.955], [1.961, 10.302, 10.524], [2.294, 3.09, 15.407], [2.323, 2.305, 16.818], [3.98, 4.497, 8.526], [5.157, 0.792, 7.879], [2.043, 7.322, 10.532], [9.607, 9.752, 11.745], [3.216, 0.73, 10.939], [7.414, 4.981, 6.985], [9.271, 8.769, 10.519], [0.159, 8.325, 9.798], [5.864, 3.608, 17.935], [8.913, 10.236, 14.192], [7.798, 6.22, 19.407], [2.853, 0.213, 19.386], [7.13, 0.789, 18.23], [9.684, 5.585, 19.133], [6.432, 3.582, 15.9], [8.677, 1.598, 16.234], [5.983, 5.29, 19.349], [3.992, 4.487, 17.704], [2.253, 9.588, 23.5], [9.38, 3.033, 19.932], [2.251, 2.904, 21.974], [3.893, 5.132, 19.626], [5.75, 8.153, 21.98], [7.694, 7.57, 15.626], [4.001, 6.75, 21.494], [4.963, 2.968, 19.616], [9.253, 9.584, 23.505], [7.501, 9.272, 21.687], [2.25, 1.528, 23.447], [0.95, 7.035, 16.986], [2.082, 8.272, 19.933], [4.003, 0.239, 23.072], [0.498, 7.243, 19.006], [8.564, 3.932, 16.033], [2.252, 6.778, 23.45], [0.501, 9.271, 21.684], [0.504, 6.75, 21.493], [8.457, 5.848, 16.092], [0.501, 4.021, 21.682], [5.751, 2.905, 21.974], [7.502, 0.237, 23.073], [2.249, 4.336, 23.501], [7.5, 6.752, 21.494], [3.101, 7.473, 15.489], [4.0, 1.5, 21.49], [7.502, 5.488, 23.073], [0.504, 1.5, 21.489], [9.252, 2.904, 21.974], [9.074, 7.971, 19.846], [5.753, 4.333, 23.503], [5.914, 8.488, 19.922], [4.001, 5.488, 23.075], [7.503, 1.5, 21.49], [8.936, 1.813, 18.372], [0.502, 5.487, 23.072], [9.252, 6.775, 23.447], [0.746, 10.426, 19.606], [4.002, 4.022, 21.686], [3.942, 6.926, 18.517], [9.252, 8.154, 21.978], [0.474, 9.12, 18.159], [4.005, 9.274, 21.683], [9.252, 1.524, 23.443], [3.041, 9.227, 17.295], [2.253, 8.154, 21.977], [7.531, 9.332, 18.784], [0.502, 0.239, 23.07], [5.803, 7.635, 15.584], [4.472, 9.068, 15.857], [7.813, 3.608, 18.046], [5.751, 9.582, 23.508], [0.62, 1.654, 18.697], [9.252, 4.334, 23.501], [1.82, 5.586, 18.964], [3.995, 8.844, 19.102], [9.16, 0.06, 19.439], [0.457, 3.917, 19.023], [5.753, 1.522, 23.441], [7.502, 4.022, 21.684], [5.749, 6.773, 23.449], [2.149, 4.665, 15.634], [6.804, 1.919, 13.572], [1.023, 2.698, 14.443], [0.483, 6.846, 10.422], [9.485, 1.864, 12.834], [5.451, 9.558, 17.764], [4.948, 1.839, 17.273], [3.654, 2.745, 14.593], [3.244, 1.975, 18.541], [2.551, 0.208, 13.546], [2.936, 9.976, 14.789], [1.394, 8.903, 16.025], [0.231, 0.03, 15.99], [5.454, 2.075, 14.993], [2.373, 3.347, 19.825], [5.733, 0.189, 15.59], [5.894, 0.511, 17.262], [1.56, 8.897, 10.213], [2.763, 6.086, 16.813], [0.962, 0.492, 13.125]]}, "structure_after_r2SCAN": {"cell_angstrom": [10.5, 10.5, 29.0], "elements": "Si Si O O O Si O Si Si O O Si O O Si O O O O O O Si O O Si Si Si Si O O O Si O O O O Si O Si O O O O O Si O O O Si O O Si O Si O O Si O O O Si O Si O O O O O Si O Si O Hf O Hf O O O O O O O O O Hf Hf Hf Hf O O O O O O O Hf Hf Hf O O O O O Hf Hf O O O O Hf O Hf O O O Hf O Hf Hf O Hf O O Hf O O O O Hf Hf Hf O Hf O O O O O Hf O Hf O O O O O O Be O O O O Zr Be O Zr O Zr O O Be Be Zr O", "tags": "11010011101110000100101101000010011000100000001101111100010111110011101111111111112121212122211211222122222122221212212212121221212111212111122211111111111111111111", "positions_angstrom": [[7.496, 7.007, 12.034], [5.766, 7.565, 9.842], [6.332, 1.3, 5.492], [4.511, 6.658, 10.344], [5.314, 8.679, 8.699], [4.929, 1.329, 6.345], [0.199, 5.401, 10.318], [7.105, 4.174, 10.584], [0.25, 2.226, 13.054], [9.841, 3.925, 7.219], [5.482, 3.851, 10.404], [8.774, 0.294, 15.698], [0.85, 3.142, 11.82], [1.359, 10.039, 5.738], [8.41, 9.022, 7.686], [3.289, 8.158, 5.919], [5.456, 6.79, 6.715], [8.227, 4.018, 13.956], [3.045, 9.826, 7.931], [9.927, 9.384, 7.257], [6.47, 8.036, 11.201], [8.284, 3.799, 7.68], [3.266, 2.27, 10.158], [9.788, 3.816, 17.151], [10.483, 0.13, 6.384], [9.936, 9.946, 13.295], [7.74, 1.018, 6.266], [6.879, 6.454, 7.41], [4.402, 2.863, 6.426], [0.426, 1.409, 7.254], [7.043, 7.661, 17.816], [3.821, 6.833, 6.698], [3.861, 0.31, 5.655], [2.648, 4.753, 10.403], [7.146, 5.515, 11.481], [8.003, 7.577, 7.081], [0.567, 2.962, 7.645], [3.082, 6.84, 8.176], [0.909, 3.998, 10.47], [7.867, 2.301, 7.253], [8.279, 9.181, 9.278], [9.19, 0.723, 5.512], [6.716, 6.516, 9.029], [3.444, 5.372, 6.071], [4.472, 10.071, 8.705], [1.948, 3.514, 7.071], [3.264, 0.91, 12.477], [4.419, 10.481, 10.242], [2.856, 9.693, 6.301], [7.565, 7.345, 13.564], [7.657, 2.995, 11.456], [3.064, 6.394, 9.752], [8.904, 7.346, 11.247], [7.822, 2.771, 13.042], [8.104, 3.951, 9.272], [0.556, 2.949, 9.263], [3.469, 4.04, 7.021], [0.186, 8.739, 14.01], [7.447, 10.14, 7.048], [7.987, 9.614, 16.551], [3.972, 3.686, 9.958], [1.894, 10.333, 10.461], [1.941, 3.292, 15.352], [1.938, 2.57, 16.791], [3.98, 4.497, 8.526], [5.157, 0.792, 7.879], [2.024, 7.349, 10.512], [9.408, 9.846, 11.73], [3.143, 0.744, 10.918], [7.414, 4.981, 6.985], [9.201, 8.784, 10.563], [0.111, 8.356, 9.874], [5.437, 3.843, 17.826], [8.565, 10.288, 14.141], [7.368, 6.435, 19.313], [2.404, 0.432, 19.314], [6.697, 1.001, 18.157], [9.253, 5.802, 19.051], [6.019, 3.797, 15.787], [8.281, 1.778, 16.138], [5.557, 5.511, 19.227], [3.564, 4.709, 17.623], [1.801, 9.819, 23.392], [8.924, 3.26, 19.828], [1.799, 3.135, 21.867], [3.469, 5.369, 19.546], [5.299, 8.384, 21.873], [7.375, 7.79, 15.584], [3.549, 6.981, 21.387], [4.548, 3.194, 19.523], [8.801, 9.815, 23.397], [7.049, 9.503, 21.58], [1.799, 1.759, 23.339], [0.523, 7.245, 16.905], [1.636, 8.484, 19.832], [3.551, 0.47, 22.964], [0.058, 7.459, 18.916], [8.163, 4.138, 15.955], [1.8, 7.009, 23.342], [0.05, 9.502, 21.577], [0.052, 6.982, 21.386], [8.063, 6.042, 16.064], [0.049, 4.252, 21.574], [5.3, 3.136, 21.867], [7.051, 0.468, 22.965], [1.797, 4.568, 23.394], [7.048, 6.983, 21.386], [2.758, 7.661, 15.48], [3.548, 1.732, 21.383], [7.05, 5.719, 22.966], [0.052, 1.731, 21.381], [8.8, 3.135, 21.867], [8.622, 8.195, 19.736], [5.301, 4.564, 23.396], [5.47, 8.692, 19.826], [3.549, 5.719, 22.968], [7.051, 1.731, 21.382], [8.49, 2.012, 18.297], [0.05, 5.718, 22.965], [8.8, 7.006, 23.34], [0.293, 10.659, 19.524], [3.55, 4.253, 21.579], [3.505, 7.145, 18.434], [8.8, 8.385, 21.871], [0.04, 9.348, 18.067], [3.553, 9.505, 21.576], [8.8, 1.755, 23.336], [2.644, 9.449, 17.24], [1.801, 8.385, 21.87], [7.099, 9.549, 18.718], [0.051, 0.47, 22.963], [5.499, 7.871, 15.417], [4.126, 9.238, 15.814], [7.384, 3.811, 17.941], [5.299, 9.813, 23.401], [0.149, 1.863, 18.593], [8.8, 4.566, 23.394], [1.387, 5.799, 18.876], [3.549, 9.056, 19.031], [8.72, 0.274, 19.381], [0.023, 4.121, 18.936], [5.301, 1.753, 23.334], [7.05, 4.253, 21.577], [5.297, 7.004, 23.342], [1.822, 4.882, 15.46], [6.462, 2.068, 13.495], [0.657, 2.853, 14.441], [0.466, 6.88, 10.412], [9.203, 1.914, 12.935], [5.033, 9.77, 17.692], [4.548, 2.05, 17.179], [3.262, 2.868, 14.502], [2.869, 2.179, 18.494], [2.291, 0.348, 13.504], [2.607, 10.152, 14.768], [1.03, 9.11, 16.004], [-0.131, 0.245, 15.859], [5.086, 2.243, 14.912], [1.939, 3.551, 19.727], [5.386, 0.382, 15.528], [5.481, 0.716, 17.18], [1.515, 8.921, 10.228], [2.321, 6.26, 16.749], [0.721, 0.618, 13.08]]}, "run_times": ["melt and quench of 2 cells with the learned potential PET-MAD, 64 runs (164 atoms): 2,131 to 5,766 s each on 4 vCPUs (AMD EPYC, Intel Xeon).", "r²SCAN relaxation, 128 runs (164 atoms): 101 to 643 s each on 16 vCPUs (AMD EPYC, Intel Xeon).", "HSE06 single point, 4 runs (164 atoms): 531 to 794 s each on 16 vCPUs (AMD EPYC, Intel Xeon)."]}